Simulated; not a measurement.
{"formula": "MnGeOSe", "space_group": "P2_1/c", "property": "band gap", "method": {"name": "HSE06, without phonons or spin–orbit coupling", "program": "dft", "known_error": "In our tests on 44 magnetic insulators of 3d metals, HSE06 missed the measured gap, mostly an edge of absorption, by 0.7 eV on average, and was usually too wide."}, "notes": ["Whether the gap is direct is judged in the zone of the magnetic cell, which is twice as large as the crystal's primitive cell and folds its bands.", "The remaining notes are on the crystal's structure and ground state.", "r²SCAN can choose the wrong magnetic order, or give one to a crystal that really has none."], "caution": "The crystal's structure or ground state is in some doubt; see the notes after the results.", "values": {"band_gap_eV": 2.02, "gap_type": "indirect", "least_direct_gap_eV": 2.09}, "structure": {"cell": {"a": 6.954, "b": 15.263, "c": 5.817, "beta": 100.56}, "sites": [["Mn", "4e", 0.1025, 0.212, 0.1085], ["Mn", "4e", 0.2929, 0.6718, 0.1245], ["Ge", "4e", 0.2645, 0.6087, 0.6425], ["Ge", "4e", 0.3493, 0.0992, 0.7619], ["O", "4e", 0.1668, 0.181, 0.7989], ["O", "4e", 0.2097, 0.7142, 0.4549], ["Se", "4e", 0.1434, 0.5306, 0.2692], ["Se", "4e", 0.3598, 0.1119, 0.3445]], "relaxed_in": "r²SCAN", "starting_structure": "a calculated one from the Open Quantum Materials Database"}, "ground_state": {"method": "r²SCAN", "program": "dft", "energy_above_hull_meV_per_atom": 176, "band_gap_eV": 1.31, "magnetic_order": "antiferromagnetic"}, "notes_on_the_results": {"notes": ["The remaining notes are on the crystal's structure and ground state.", "The crystal's relaxation began in space group Pbca with 32 atoms in the primitive cell, and didn't keep that symmetry.", "Another structure of this formula, one from OQMD in space group Pca2_1, lies 24 meV per atom below the crystal.", "The pattern of the opposed spins is in doubt, since the order that was lowest in rougher runs seems to lack a change of structure by which the ground state gained."]}, "run_times": {"this_property": ["HSE06 single point with band energies (64 atoms, 4 k-points, bands at 2 k-points, spin-polarised): 2.8 min on 32 vCPUs (Intel Xeon)."]}}